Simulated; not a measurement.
{"material": "amorphous In₇₆Ga₂₄ oxide", "family": "amorphous oxide semiconductors", "design": {"base": "In", "second": "Ga", "second_percent": 24, "third": null, "third_percent": 0, "fourth": null, "fourth_percent": 0}, "nominal_atomic_percent": {"Ga": 9.6, "In": 30.4, "O": 60.0}, "method": "One cell of this glass, which learned potentials quenched from the melt and DFT then relaxed. One cell's values scatter about the glass's. Springs kept the hot anions from pairing. So fast a quench leaves more disorder than a real glass has, and the composition may really crystallise or unmix. VASP then calculated the cells in r²SCAN+rVV10 at one k-point, without spin. A cell counts as relaxed if no force is over 0.15 eV/Å. A learned potential proposes how the ions follow a strain or a field, and directions in which it slides are pinned. That can leave one cell's modulus a fifth too high. The moduli are Voigt's averages, an upper bound. Neighbours are counted within 1.32 times the cation's usual distance to its three nearest anions, and their means are over the cations. The mean bond length averages each kind of bond's median. The formation energy is from the elements' crystals and molecules, whose runs had their own cutoff and k-meshes, with no correction. The electrons' responses are plain r²SCAN's. ε∞ is from our DFT code, by perturbation theory on a 3×3×3 mesh, with the cells as VASP had relaxed them. The ions' part of κ is VASP's, with Born charges from a finite field at one k-point. The spectrum is VASP's, of independent electrons on a 3×3×3 mesh, with the empty bands raised by HSE06's shift. Tauc's line is fitted where α is 30,000 to 200,000 per cm, and no gap is given where it ends well below the cells' lowest transitions. The index is at 633 nm, from our DFT code's ε∞, with that spectrum's dispersion.", "check_against_measurements": {"summary": "Against measurements on dense films and bulk glasses of oxides and oxynitrides, this method's mean error, and its root-mean-square error in a change, were: density 1% low and 5% (45 cases); Young's modulus 18% low and 21% (29 cases); index 1% high and 3% (34 cases); dielectric constant κ 3% low and 37% (76 cases); Tauc gap 13% low and 23% (31 cases, and 1 with no value). Over amorphous materials of all sorts, they were 1% high and 2% for 50 bond lengths, and 1% high and 13% for 53 coordination numbers. No formation energy or thermal conductivity was compared. Those cases had ε∞ from VASP's finite field at one k-point, so the index and κ with our DFT code's ε∞ haven't been compared with measurements.", "properties": {"density": {"bar": "met", "least_change_taken_as_resolved": "12%"}, "Young's modulus": {"bar": "missed, with an error in a change of 21% (23% among films), against a bar of 11% and 64% for predicting no change", "least_change_taken_as_resolved": "26%"}, "refractive index": {"bar": "missed, with an error in a change of 4.1% among films, against a bar of 3.5% and 19% for predicting no change", "least_change_taken_as_resolved": "7%"}, "dielectric constant κ": {"bar": "missed, with an error in a change of 37% (45% among films), against a bar of 15% and 90% for predicting no change", "least_change_taken_as_resolved": "57%"}, "mean bond length": {"bar": "missed, with an error in a change of 2.7% among films, against a bar of 2% and 22% for predicting no change", "least_change_taken_as_resolved": "4%"}, "mean coordination number": {"bar": "missed, with an error in a change of 13% (15% among films), against a bar of 10% and 69% for predicting no change", "least_change_taken_as_resolved": "17%"}}}, "atoms_in_the_cell": {"Ga": 10, "In": 30, "O": 60}, "density_g_per_cm3": 6.572, "youngs_modulus_gpa": 108.876, "mean_coordination": 5.475, "mean_bond_length_angstrom": 2.123, "formation_energy_ev_per_atom": -1.817, "static_dielectric_constant": 16.097, "refractive_index": 2.158, "bulk_modulus_gpa": 78.211, "shear_modulus_gpa": 42.932, "electronic_dielectric_constant": 4.376, "hse06_gap_between_levels_at_gamma_ev": 2.273, "failures": [], "structure_from_the_learned_potential": {"cubic_cell_side_angstrom": 10.916, "positions_angstrom": {"Ga": [[5.484, 3.305, 3.831], [10.451, 1.572, 2.226], [10.273, 5.641, 5.732], [4.175, 1.687, 9.596], [8.729, 10.131, 10.843], [3.329, 10.084, 6.4], [0.533, 5.734, 2.463], [3.489, 4.639, 5.821], [4.698, 6.368, 3.572], [10.397, 2.866, 8.046]], "In": [[8.668, 8.048, 8.075], [6.514, 9.055, 5.315], [0.892, 0.538, 9.871], [6.235, 10.158, 8.445], [6.271, 2.321, 6.646], [0.875, 8.275, 8.68], [9.339, 0.168, 7.335], [3.135, 1.524, 1.824], [4.287, 7.507, 7.635], [1.101, 9.481, 1.522], [7.142, 8.192, 2.394], [2.886, 6.531, 0.491], [8.63, 5.081, 8.444], [5.434, 4.613, 8.669], [9.399, 9.46, 3.864], [3.947, 9.555, 3.076], [0.912, 0.223, 4.543], [0.303, 3.872, 0.053], [6.226, 7.211, 10.512], [7.729, 1.944, 9.98], [8.122, 4.529, 2.508], [9.241, 2.401, 4.785], [1.559, 5.25, 8.034], [4.933, 4.072, 0.924], [7.21, 5.817, 5.594], [2.384, 2.085, 7.309], [1.681, 7.577, 5.122], [6.936, 1.039, 2.536], [4.281, 9.836, 0.091], [9.563, 7.017, 0.53]], "O": [[0.351, 9.455, 10.408], [8.846, 6.498, 6.662], [5.382, 8.093, 3.632], [7.01, 6.326, 8.858], [7.138, 1.126, 8.093], [0.385, 1.275, 7.877], [8.825, 2.343, 2.669], [5.144, 10.248, 6.578], [1.946, 6.713, 9.528], [9.813, 6.701, 9.422], [3.958, 3.157, 2.793], [6.357, 3.495, 10.21], [2.497, 0.026, 0.371], [0.491, 9.021, 4.227], [9.425, 0.457, 9.59], [9.751, 0.199, 5.192], [8.116, 7.747, 4.248], [5.774, 8.659, 0.944], [2.806, 0.712, 8.778], [2.608, 8.741, 7.455], [5.385, 0.389, 10.024], [7.599, 6.329, 1.278], [5.855, 7.29, 6.301], [7.342, 10.15, 3.578], [3.599, 2.691, 0.087], [2.48, 0.654, 5.825], [10.429, 10.661, 2.333], [3.302, 6.093, 4.729], [4.717, 3.359, 5.519], [0.457, 5.974, 4.25], [3.025, 8.485, 1.381], [8.871, 8.844, 1.281], [0.439, 7.383, 1.592], [0.304, 2.146, 3.835], [3.22, 8.961, 4.912], [8.894, 4.626, 4.595], [9.056, 2.267, 6.828], [7.737, 9.582, 6.948], [4.915, 0.257, 2.149], [4.927, 8.576, 9.271], [6.834, 2.098, 4.595], [4.634, 5.716, 10.303], [1.14, 3.529, 9.116], [1.951, 3.862, 6.402], [9.969, 4.96, 1.492], [6.488, 3.246, 2.136], [3.786, 5.498, 7.519], [0.456, 1.918, 0.676], [6.13, 5.189, 3.928], [10.398, 4.546, 7.267], [7.782, 0.635, 0.689], [10.345, 9.227, 7.619], [0.765, 6.741, 6.776], [2.25, 10.866, 2.948], [7.696, 9.033, 9.689], [9.342, 3.418, 9.588], [4.515, 2.702, 8.066], [6.956, 4.288, 7.159], [1.694, 4.929, 1.259], [4.364, 5.903, 1.874]]}}, "structure_relaxed_by_dft": {"cubic_cell_side_angstrom": 10.883, "positions_angstrom": {"Ga": [[5.446, 3.275, 3.794], [10.431, 1.601, 2.204], [10.243, 5.609, 5.716], [4.174, 1.643, 9.534], [8.928, 10.065, 10.841], [3.283, 10.119, 6.534], [0.561, 5.666, 2.456], [3.464, 4.643, 5.755], [4.683, 6.367, 3.536], [10.369, 2.833, 8.022]], "In": [[8.621, 8.011, 8.05], [6.468, 9.065, 5.318], [0.886, 0.523, 9.806], [6.259, 10.117, 8.488], [6.267, 2.297, 6.624], [0.796, 8.207, 8.697], [9.301, 0.166, 7.304], [3.02, 1.548, 1.76], [4.258, 7.511, 7.619], [1.073, 9.426, 1.57], [7.1, 8.144, 2.406], [2.845, 6.527, 0.52], [8.598, 5.046, 8.42], [5.411, 4.597, 8.615], [9.354, 9.437, 3.79], [3.896, 9.59, 3.154], [0.906, 0.253, 4.558], [0.338, 3.866, 0.022], [6.192, 7.143, 10.502], [7.733, 1.922, 9.985], [8.086, 4.499, 2.488], [9.18, 2.39, 4.756], [1.567, 5.235, 8.002], [4.9, 4.048, 0.89], [7.189, 5.831, 5.553], [2.385, 2.126, 7.274], [1.656, 7.581, 5.092], [6.896, 1.014, 2.474], [4.283, 9.802, 0.146], [9.541, 6.959, 0.538]], "O": [[0.14, 9.437, 10.453], [8.822, 6.469, 6.651], [5.332, 8.104, 3.642], [7.006, 6.327, 8.827], [7.125, 1.123, 8.101], [0.414, 1.254, 7.781], [8.793, 2.361, 2.627], [5.123, 10.245, 6.629], [1.903, 6.673, 9.534], [9.818, 6.672, 9.392], [3.912, 3.144, 2.75], [6.37, 3.496, 10.162], [2.437, 10.841, 0.31], [0.506, 9.004, 4.088], [9.474, 0.539, 9.545], [9.711, 0.184, 5.155], [8.069, 7.714, 4.264], [5.785, 8.619, 0.937], [2.836, 0.64, 8.661], [2.569, 8.744, 7.56], [5.396, 0.39, 10.048], [7.562, 6.271, 1.27], [5.828, 7.289, 6.29], [7.288, 10.128, 3.571], [3.569, 2.666, 0.037], [2.496, 0.7, 5.788], [10.342, 10.659, 2.242], [3.257, 6.101, 4.663], [4.698, 3.351, 5.493], [0.439, 5.978, 4.229], [3.023, 8.468, 1.456], [8.884, 8.75, 1.386], [0.53, 7.297, 1.516], [0.289, 2.165, 3.839], [3.179, 8.992, 5.0], [8.862, 4.607, 4.575], [9.004, 2.263, 6.804], [7.708, 9.561, 6.936], [4.85, 0.261, 2.106], [4.939, 8.546, 9.268], [6.814, 2.073, 4.571], [4.586, 5.688, 10.23], [1.197, 3.469, 9.061], [1.913, 3.879, 6.333], [9.953, 4.927, 1.482], [6.448, 3.206, 2.099], [3.761, 5.497, 7.463], [0.578, 1.934, 0.706], [6.106, 5.171, 3.897], [10.378, 4.527, 7.265], [7.847, 0.576, 0.687], [10.307, 9.205, 7.598], [0.764, 6.739, 6.754], [2.201, 10.881, 2.928], [7.779, 9.023, 9.704], [9.358, 3.417, 9.588], [4.505, 2.692, 8.022], [6.933, 4.279, 7.121], [1.739, 4.847, 1.267], [4.387, 5.907, 1.825]]}}, "run_times": ["r²SCAN response to a field in our DFT code, 4 runs (100 atoms): 27 to 32 s each on one H100."]}